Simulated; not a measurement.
{"step": "SiI3OCH(CH2N(CH3)2)(CH3)* → SiI2OCH(CH2N(CH3)2)(CH3)* + I*", "face": "NiSi₂(111)", "about": "Part of a network of reactions for the thermal atomic layer deposition of NiSi2 on itself. The slab was cut from the crystal at rev-vdW-DF2's lattice (a = 5.437 Å), and is 10.9 Å thick, with its lowest 50% of atoms held and Si outermost. In rev-vdW-DF2 it had the lowest surface energy of 18 endings of 9 low-index faces that aren't polar, each in its smallest cell, at chemical potentials midway between those of the film's equilibria with its two neighbouring solids. In rev-vdW-DF2's tests of this slab with Cl, CO and an adatom, a finer k-mesh than the energies' moved an energy of adsorption by up to 0.02 eV (2.5%), a wider cell (where the site was the same) by 0.009 eV (1.1%), and more held layers by 0.01 eV (1.2%), where the percentages are of those energies' mean size.", "method": "Plane-wave PAW DFT in our DFT code. rev-vdW-DF2 made the structures and vibrations, from starts that learned potentials proposed, and r²SCAN+rVV10, optB88-vdW and RPBE are single points on those structures. optB88-vdW is close kin to rev-vdW-DF2, so their agreement shows little, and RPBE has no dispersion, so it binds large fragments too weakly. A star marks what is adsorbed. Each fragment is alone in its cell on a clean face, where a film that grows is crowded and rough. Energies are electronic, with no zero-point energy unless they say so. The slab is Ni48Si96, with its lowest 72 atoms held, in a cell of 1.54 nm² by 30 Å, with a dipole correction. Its k-mesh is 2×2 shifted for structures and 2×2 shifted for energies, which are extrapolated from a Gaussian smearing of 0.2 eV. Each energy had a search for lower electronic states. rev-vdW-DF2's also tested for a magnet, and the other methods have spin only where it found one. Wavenumbers are with the slab held still, so by the reduced mass the stretch of a bond to one of its atoms is too low, by up to about half where that atom is much the lighter. Reactants and products are each at their lowest found, and apart, from runs that aren't among those timed here. For a metal complex that any cycle doses, a whole silane, H2, O2, O3 and N2O, that is only among the forms in which it lands from the gas. Free molecules and solids were relaxed in rev-vdW-DF2 too, in cells and meshes of their own, and each method has one cutoff for them and the slab. Atoms count as bonded within 1.22 times the sum of their covalent radii plus 0.1 Å, and hollows of different stacking aren't told apart.", "search": "The learned potential PET-MAD began 18 scans and 40 guesses with the bonds half made, and refined the lowest, which it also tried at 24 other places. Another learned potential climbed from 32 copies of the lowest tops. DFT tried 4 of the lowest paths, and a lower one may exist. Moves between sites and conformers are taken to be faster than the step. One calculator jumped between all these structures, which is the likely cause of any warning on its trajectory's energy.", "known_errors": ["Against 15 barriers of small molecules on Ru, Rh, Ir and NiAl, derived from measurements (three are those of functionals that match molecular beams, one of them RPBE), the mean absolute error was 0.41 eV (46% of the mean size) in rev-vdW-DF2, 0.50 (55%) in r²SCAN+rVV10, 0.35 (39%) in optB88-vdW and 0.16 (18%) in RPBE. On average rev-vdW-DF2 put the 7 from the gas 0.56 eV (77%) too low, the 5 splittings on the surface 0.29 eV (31%) too low and the 3 recombinations 0.28 eV (22%) too high. In rev-vdW-DF2, 29 differences between them of over 0.2 eV (0.87 on average) were 58% off, and 86% had the right sign. So rev-vdW-DF2 missed our pass mark (0.2 eV and 25%, with differences under 50% off and 85% right in sign). RPBE met it. Trends between faces are barely tested. No measured case had a halogen, a precursor or a large ligand, or was on Mo or a silicide.", "A random 162 steps were searched again on PET-MAD alone, about three times as hard and from another seed. In rev-vdW-DF2 its top was over 0.1 eV lower (about 14% of a typical barrier) in 24, and that much higher in 11. Only 10 of the lower ones were converged saddles that lead to the products, and those were at most 0.5 eV lower.", "As a test of the program alone, VASP made r²SCAN+rVV10 single points on the same structures for 1099 steps of smaller fragments without spin. Its barriers differed from our DFT code's by a mean 0.004 eV (0.6% of their mean size), and by at most 0.03."], "outcome": "The top is a saddle that was converged on DFT's forces, with a negative curvature along its mode. DFT relaxations from its two sides gave the structures before and after it. Those could stop at 0.05 eV/Å, so either may be a shelf and no true minimum.", "top_above_the_reactants_eV": {"rev-vdW-DF2": 0.23, "r²SCAN+rVV10": 0.4, "optB88-vdW": 0.21, "RPBE": 0.28, "range": "0.19 eV, 68% of their mean size (0.19 eV without RPBE)"}, "top_above_the_free_molecule_eV": {"rev-vdW-DF2": -1.14, "r²SCAN+rVV10": -1.07, "optB88-vdW": -1.32, "RPBE": 0.74, "range": "2.06 eV, 193% of their mean size (0.25 eV without RPBE)", "signs": "differ, but only by RPBE's"}, "reaction_energy_eV": {"rev-vdW-DF2": -1.19, "r²SCAN+rVV10": -1.29, "optB88-vdW": -1.19, "RPBE": -0.94, "range": "0.35 eV, 30% of their mean size (0.10 eV without RPBE)", "signs": "agree"}, "rates": {"about": "By transition-state theory, at kT/h over the highest in free energy of the top and the two sides, with no tunnelling, diffusion or count of equivalent paths. Where two fragments meet, a constant is per site, and is to be multiplied by both coverages. The adsorbate's atoms vibrate harmonically on a rigid slab, with imaginary modes and those under 50 cm⁻¹ raised to that, which understates the entropy of what is loosely bound.", "°C": [200, 300, 400], "forward": {"rev-vdW-DF2_zero_point_change_to_the_top_eV": -0.03, "rev-vdW-DF2_prefactor_over_the_top_at_300_°C_per_s": "1.1e+13", "log10_rate_constant_per_s": {"rev-vdW-DF2": [10.9, 11.3, 11.6], "r²SCAN+rVV10": [9.0, 9.7, 10.3], "optB88-vdW": [11.1, 11.4, 11.7], "RPBE": [10.3, 10.8, 11.2], "range": [2.1, 1.7, 1.4], "range_without_RPBE": [2.1, 1.7, 1.4]}}, "backward": {"rev-vdW-DF2_zero_point_change_to_the_top_eV": -0.02, "rev-vdW-DF2_prefactor_over_the_top_at_300_°C_per_s": "8.2e+12", "log10_rate_constant_per_s": {"rev-vdW-DF2": [-2.0, 0.6, 2.5], "r²SCAN+rVV10": [-4.9, -1.8, 0.4], "optB88-vdW": [-1.7, 0.8, 2.7], "RPBE": [0.1, 2.4, 4.0], "range": [5.0, 4.2, 3.6], "range_without_RPBE": [3.2, 2.6, 2.3]}}, "from_the_gas": {"about": "Of an ideal gas that is trapped at every collision, and then either leaves or takes this step, on 15 sites a nm².", "collisions_per_site_and_s_at_10_Pa": [3600.0, 3200.0, 3000.0], "log10_chance_per_collision": {"rev-vdW-DF2": [0.0, 0.0, 0.0], "r²SCAN+rVV10": [0.0, 0.0, -0.1], "optB88-vdW": [0.0, 0.0, 0.0], "RPBE": [-15.4, -13.8, -12.7], "range": [15.4, 13.8, 12.7], "range_without_RPBE": [0.0, 0.0, 0.1]}}}, "in_rev-vdW-DF2": {"apart": {"SiI3OCH(CH2N(CH3)2)(CH3)*": "N to 1 Si", "SiI2OCH(CH2N(CH3)2)(CH3)*": "N to 1 Si; Si to 1 Si", "I*": "I to 1 Si"}, "along_the_path": {"before": {"eV_against_the_top_on_the_structures_mesh": -0.28, "parting_Si20–I21_Å": 2.46, "bonded": "N to 1 Si"}, "top": {"eV_against_the_top_on_the_structures_mesh": 0.0, "parting_Si20–I21_Å": 2.92, "bonded": "N to 1 Si; I to 1 Si (×2)"}, "after": {"eV_against_the_top_on_the_structures_mesh": -0.91, "parting_Si20–I21_Å": 4.88, "bonded": "N to 1 Si; Si to 1 Si; I to 1 Si (×2)"}}, "at_the_top": {"bonds_to_the_slab_Å": {"N10–Si(s)": [2.08], "I21–Si(s)": [2.74], "I22–Si(s)": [2.94]}, "own_bonds_Å": {"C1–C5": 1.52, "C5–C7": 1.53, "C7–N10": 1.5, "N10–C11": 1.49, "N10–C15": 1.49, "C5–O19": 1.44, "O19–Si20": 1.65, "Si20–I21": 2.92, "Si20–I22": 2.77, "Si20–I23": 2.57}, "bader_charge_e": -0.53, "bader_charges_e": {"C1": 0.01, "C5": 0.5, "C7": 0.26, "N10": -1.11, "C11": 0.28, "C15": 0.27, "O19": -1.37, "Si20": 1.36, "I21": -0.3, "I22": -0.35, "I23": -0.44}, "work_function_eV": {"clean": 4.74, "with_it": 4.79}, "largest_move_of_a_slab_atom_Å": 0.09, "wavenumbers_cm-1": "47i 17 23 26 30 46 53 58 65 82 90 95 120 147 151 174 218 230 246 262 275 310 322 325 370 416 447 481 561 649 771 884 891 948 977 992 1046 1072 1085 1099 1135 1169 1220 1274 1294 1326 1350 1365 1386 1398 1416 1417 1431 1434 1444 1449 1451 2911 2925 2936 2942 2949 3009 3012 3012 3018 3039 3039 3061", "structure_Å": "C1 0.00 0.00 4.25; H2 0.00 -0.59 5.17; H3 -0.47 -0.59 3.45; H4 -0.60 0.91 4.42; C5 1.42 0.39 3.87; H6 1.84 1.05 4.65; C7 1.38 1.08 2.50; H8 0.44 1.62 2.37; H9 1.42 0.27 1.75; N10 2.47 2.06 2.16; C11 2.16 3.39 2.74; H12 2.97 4.09 2.51; H13 2.05 3.30 3.83; H14 1.22 3.77 2.30; C15 3.81 1.62 2.63; H16 3.85 1.65 3.73; H17 3.99 0.59 2.29; H18 4.57 2.30 2.22; O19 2.31 -0.74 3.75; Si20 2.42 -2.33 4.18; I21 4.73 -3.13 2.57; I22 0.43 -3.58 2.72; I23 1.92 -2.44 6.69; Si(s) 2.48 2.19 0.08; Si(s) 5.77 -3.54 0.07; Si(s) -0.82 -3.56 0.06"}}, "notes": ["SiI3OCH(CH2N(CH3)2)(CH3)* is taken as it lands from the gas, with no full bond from its Si to the slab. A form with one may be much lower, and may be the one in which it lands on another face.", "Whatever has over nine atoms other than H is in a wider cell than the rest. Each energy is taken against its own cell's clean slab.", "In RPBE the reactant lies above the free molecule at this structure, so that method's rates here mean little."], "run_times": ["a search for a fragment's poses with the learned potential PET-MAD (167 atoms): 2,533 s on 16 vCPUs (AMD EPYC).", "a search for a step's saddles with the learned potential PET-MAD (167 atoms): 3,102 s on 16 vCPUs (AMD EPYC).", "rev-vdW-DF2 search for a saddle and its ends in our DFT code, with the learned potential PET-MAD choosing the steps, 2 runs (167 atoms): 1,017 to 1,999 s each on 16 vCPUs (AMD EPYC).", "rev-vdW-DF2 relaxation of a slab in our DFT code (144 atoms): 56 s on 16 vCPUs (AMD EPYC).", "rev-vdW-DF2 single point on a slab in our DFT code, with a search for lower electronic states, 3 runs (144 to 167 atoms): 43 to 531 s each on 16 vCPUs (AMD EPYC).", "r²SCAN+rVV10 single point on a slab in our DFT code, with a search for lower electronic states, 2 runs (144 to 167 atoms): 229 to 279 s each on 16 vCPUs (AMD EPYC).", "optB88-vdW single point on a slab in our DFT code, with a search for lower electronic states, 2 runs (144 to 167 atoms): 49 to 70 s each on 16 vCPUs (AMD EPYC).", "RPBE single point on a slab in our DFT code, with a search for lower electronic states, 2 runs (144 to 167 atoms): 35 to 58 s each on 16 vCPUs (AMD EPYC).", "searches for saddles and their ends with a learned potential, and not DFT (167 atoms): 10 s on one shared H100.", "rev-vdW-DF2 force constants of an adsorbate by finite differences in our DFT code, 4 runs (167 atoms): 1,089 to 4,233 s each on 16 vCPUs (AMD EPYC, Intel Xeon)."]}